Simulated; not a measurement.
{"step": "CH2C(C)C(C)CHO* + O* → CH2C(C)C(C)CO* + OH*", "face": "Ru(0001)", "about": "Part of a network of reactions for the thermal atomic layer deposition of Ru on itself. The slab was cut from the crystal at rev-vdW-DF2's lattice (a = 2.711, c = 4.276 Å), and is 6.4 Å thick, with its lowest 50% of atoms held. In rev-vdW-DF2's tests of this slab with Cl, CO and an adatom, a finer k-mesh than the energies' moved an energy of adsorption by up to 0.01 eV (0.5%), a wider cell (where the site was the same) by 0.01 eV (0.6%), and more held layers by 0.07 eV (3.3%), where the percentages are of those energies' mean size.", "method": "Plane-wave PAW DFT in our DFT code. rev-vdW-DF2 made the structures and vibrations, from starts that learned potentials proposed, and r²SCAN+rVV10, optB88-vdW and RPBE are single points on those structures. optB88-vdW is close kin to rev-vdW-DF2, so their agreement shows little, and RPBE has no dispersion, so it binds large fragments too weakly. A star marks what is adsorbed. Each fragment is alone in its cell on a clean face, where a film that grows is crowded and rough. Energies are electronic, with no zero-point energy unless they say so. The slab is Ru64, with its lowest 32 atoms held, in a cell of 1.02 nm² by 25 Å, with a dipole correction. Its k-mesh is 2×2 shifted for structures and 3×3 shifted for energies, which are extrapolated from a Gaussian smearing of 0.2 eV. Each energy had a search for lower electronic states. rev-vdW-DF2's also tested for a magnet, and the other methods have spin only where it found one. Wavenumbers are with the slab held still, so by the reduced mass the stretch of a bond to one of its atoms is too low, by up to about half where that atom is much the lighter. Reactants and products are each at their lowest found, and apart, from runs that aren't among those timed here. Atoms count as bonded within 1.22 times the sum of their covalent radii plus 0.1 Å, and hollows of different stacking aren't told apart.", "search": "The learned potential PET-MAD began 18 scans and 40 guesses with the bonds half made, and refined the lowest, which it also tried at 24 other places. Another learned potential climbed from 32 copies of the lowest tops. DFT tried 2 of the lowest paths, and a lower one may exist. Moves between sites and conformers are taken to be faster than the step. One calculator jumped between all these structures, which is the likely cause of any warning on its trajectory's energy.", "known_errors": ["Against 15 barriers of small molecules on Ru, Rh, Ir and NiAl, derived from measurements (three are those of functionals that match molecular beams, one of them RPBE), the mean absolute error was 0.41 eV (46% of the mean size) in rev-vdW-DF2, 0.50 (55%) in r²SCAN+rVV10, 0.35 (39%) in optB88-vdW and 0.16 (18%) in RPBE. On average rev-vdW-DF2 put the 7 from the gas 0.56 eV (77%) too low, the 5 splittings on the surface 0.29 eV (31%) too low and the 3 recombinations 0.28 eV (22%) too high. In rev-vdW-DF2, 29 differences between them of over 0.2 eV (0.87 on average) were 58% off, and 86% had the right sign. So rev-vdW-DF2 missed our pass mark (0.2 eV and 25%, with differences under 50% off and 85% right in sign). RPBE met it. Trends between faces are barely tested. No measured case had a halogen, a precursor or a large ligand, or was on Mo or a silicide.", "A random 162 steps were searched again on PET-MAD alone, about three times as hard and from another seed. In rev-vdW-DF2 its top was over 0.1 eV lower (about 14% of a typical barrier) in 24, and that much higher in 11. Only 10 of the lower ones were converged saddles that lead to the products, and those were at most 0.5 eV lower.", "As a test of the program alone, VASP made r²SCAN+rVV10 single points on the same structures for 1099 steps of smaller fragments without spin. Its barriers differed from our DFT code's by a mean 0.004 eV (0.6% of their mean size), and by at most 0.03."], "outcome": "The top is a saddle that was converged on DFT's forces, with a negative curvature along its mode. DFT relaxations from its two sides gave the structures before and after it. Those could stop at 0.05 eV/Å, so either may be a shelf and no true minimum.", "top_above_the_reactants_eV": {"rev-vdW-DF2": 1.75, "r²SCAN+rVV10": 1.94, "optB88-vdW": 1.79, "RPBE": 1.75, "range": "0.19 eV, 11% of their mean size (0.19 eV without RPBE)"}, "reaction_energy_eV": {"rev-vdW-DF2": 0.9, "r²SCAN+rVV10": 0.97, "optB88-vdW": 0.89, "RPBE": 0.62, "range": "0.35 eV, 41% of their mean size (0.08 eV without RPBE)", "signs": "agree"}, "rates": {"about": "By transition-state theory, at kT/h over the highest in free energy of the top and the two sides, with no tunnelling, diffusion or count of equivalent paths. Where two fragments meet, a constant is per site, and is to be multiplied by both coverages. The adsorbate's atoms vibrate harmonically on a rigid slab, with imaginary modes and those under 50 cm⁻¹ raised to that, which understates the entropy of what is loosely bound.", "°C": [200, 300, 400], "forward": {"rev-vdW-DF2_zero_point_change_to_the_top_eV": -0.16, "rev-vdW-DF2_prefactor_over_the_top_at_300_°C_per_s": "1.0e+13", "log10_rate_constant_per_s": {"rev-vdW-DF2": [-4.0, -1.0, 1.2], "r²SCAN+rVV10": [-6.0, -2.6, -0.2], "optB88-vdW": [-4.4, -1.3, 0.9], "RPBE": [-4.0, -1.0, 1.2], "range": [2.0, 1.6, 1.4], "range_without_RPBE": [2.0, 1.6, 1.4]}}, "backward": {"rev-vdW-DF2_zero_point_change_to_the_top_eV": -0.11, "rev-vdW-DF2_prefactor_over_the_top_at_300_°C_per_s": "7.6e+11", "log10_rate_constant_per_s": {"rev-vdW-DF2": [4.0, 5.4, 6.3], "r²SCAN+rVV10": [2.8, 4.3, 5.4], "optB88-vdW": [3.5, 5.0, 6.0], "RPBE": [1.1, 2.9, 4.3], "range": [2.9, 2.5, 2.0], "range_without_RPBE": [1.2, 1.1, 0.9]}}}, "in_rev-vdW-DF2": {"apart": {"CH2C(C)C(C)CHO*": "C to 3 Ru (×2); C to 1 Ru (×4); O to 1 Ru", "O*": "O to 3 Ru", "CH2C(C)C(C)CO*": "C to 3 Ru (×2); C to 1 Ru (×4)", "OH*": "O to 3 Ru"}, "along_the_path": {"before": {"eV_against_the_top_on_the_structures_mesh": -1.23, "parting_C8–H9_Å": 1.1, "forming_H9–O11_Å": 2.27, "bonded": "C to 3 Ru (×2); C to 1 Ru (×4); O to 1 Ru; O to 3 Ru"}, "top": {"eV_against_the_top_on_the_structures_mesh": 0.0, "parting_C8–H9_Å": 1.52, "forming_H9–O11_Å": 1.14, "bonded": "C to 3 Ru (×2); C to 1 Ru (×4); O to 1 Ru; O to 2 Ru"}, "after": {"eV_against_the_top_on_the_structures_mesh": -0.75, "parting_C8–H9_Å": 2.41, "forming_H9–O11_Å": 0.99, "bonded": "C to 3 Ru (×2); C to 1 Ru (×4); O to 3 Ru"}}, "at_the_top": {"bonds_to_the_slab_Å": {"C1–Ru(s)": [1.98, 1.99, 2.15], "C2–Ru(s)": [2.17], "C3–Ru(s)": [2.32], "C6–Ru(s)": [2.25], "C7–Ru(s)": [2.03, 2.04, 2.08], "C8–Ru(s)": [2.15], "O10–Ru(s)": [2.13], "O11–Ru(s)": [2.07, 2.11]}, "own_bonds_Å": {"C1–C2": 1.45, "C2–C3": 1.42, "C2–C6": 1.5, "C6–C7": 1.46, "C6–C8": 1.45, "C8–O10": 1.3}, "bader_charge_e": -2.07, "bader_charges_e": {"C1": -0.47, "C2": -0.06, "C3": -0.12, "C6": -0.04, "C7": -0.48, "C8": 0.46, "O10": -1.03, "O11": -0.95}, "work_function_eV": {"clean": 5.3, "with_it": 5.18}, "d_band_centre_of_the_bonded_atoms_when_clean_eV": -1.46, "largest_move_of_a_slab_atom_Å": 0.16, "wavenumbers_cm-1": "1037i 164 214 242 264 285 298 315 341 413 448 477 508 513 552 563 620 661 710 737 789 902 989 1052 1114 1147 1208 1253 1294 1316 1416 3030 3143", "structure_Å": "C1 0.00 0.00 1.29; C2 0.45 1.10 2.11; C3 -0.49 2.13 2.38; H4 -1.52 1.82 2.58; H5 -0.17 3.08 2.81; C6 1.95 1.24 2.08; C7 2.63 0.18 1.35; C8 2.56 2.55 2.03; H9 4.06 2.76 2.05; O10 1.89 3.67 2.10; O11 5.05 3.09 1.60; Ru(s) -1.44 -0.67 0.09; Ru(s) 1.36 -0.72 0.05; Ru(s) -0.08 1.80 0.12; Ru(s) 2.68 1.78 0.03; Ru(s) 4.05 -0.62 0.13; Ru(s) 1.36 4.11 0.08; Ru(s) 5.42 1.78 0.04; Ru(s) 4.12 4.07 -0.03"}}, "run_times": ["a search for a fragment's poses with the learned potential PET-MAD (74 atoms): 406 s on 16 vCPUs (AMD EPYC).", "a search for a step's saddles with the learned potential PET-MAD (75 atoms): 443 s on 16 vCPUs (AMD EPYC).", "rev-vdW-DF2 search for a saddle and its ends in our DFT code, with the learned potential PET-MAD choosing the steps (75 atoms): 868 s on 16 vCPUs (Intel Xeon).", "rev-vdW-DF2 relaxation of a slab in our DFT code (64 atoms): 29 s on 16 vCPUs (AMD EPYC).", "rev-vdW-DF2 single point on a slab in our DFT code, with a search for lower electronic states, 3 runs (64 to 75 atoms): 18 to 319 s each on 16 vCPUs (AMD EPYC).", "r²SCAN+rVV10 single point on a slab in our DFT code, with a search for lower electronic states, 2 runs (64 to 75 atoms): 115 to 145 s each on 16 vCPUs (AMD EPYC).", "optB88-vdW single point on a slab in our DFT code, with a search for lower electronic states, 2 runs (64 to 75 atoms): 35 to 61 s each on 16 vCPUs (AMD EPYC).", "RPBE single point on a slab in our DFT code, with a search for lower electronic states, 2 runs (64 to 75 atoms): 31 to 43 s each on 16 vCPUs (AMD EPYC).", "searches for saddles and their ends with a learned potential, and not DFT (75 atoms): 18 s on one shared H100.", "rev-vdW-DF2 force constants of an adsorbate by finite differences in our DFT code, 2 runs (75 atoms): 407 to 603 s each on 16 vCPUs (AMD EPYC)."]}